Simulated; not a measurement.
{"formula": "AgIn5S8", "space_group": "C2", "property": "band gap", "method": {"name": "HSE06, without phonons or spin–orbit coupling, but for the values that name the coupling", "program": "dft", "known_error": "In our tests on 80 compounds of Cu or Ag, HSE06 missed the measured gap by 0.35 eV on average, and was usually too narrow."}, "values": {"band_gap_eV": 1.6, "gap_type": "direct", "valence_top_at": "Γ", "conduction_bottom_at": "Γ", "least_direct_gap_eV": 1.6, "band_gap_with_spin_orbit_eV": 1.6}, "measured": ["Measured on AgIn5S8 (cubic spinel, Fd-3m): band gap 1.8 eV (300 K, direct).", "Measured on AgIn5S8 (Fd-3m): band gap 1.8 eV (Pt-loaded photocatalyst)."], "structure": {"cell": {"a": 7.953, "b": 11.136, "c": 7.97, "beta": 90.45}, "sites": [["Ag", "2a", 0, 0, 0], ["In", "2a", 0, 0.4814, 0], ["In", "2b", 0, 0.0067, 0.5], ["In", "2b", 0, 0.4903, 0.5], ["In", "4c", 0.2383, 0.2426, 0.2394], ["S", "4c", 0.0086, 0.6235, 0.2487], ["S", "4c", 0.0263, 0.134, 0.7463], ["S", "4c", 0.244, 0.8627, 0.4899], ["S", "4c", 0.2481, 0.858, 0.0194]], "relaxed_in": "r²SCAN+rVV10", "starting_structure": "a guess, made by putting other elements into another crystal's structure, and relaxing or resizing it with learned potentials"}, "ground_state": {"method": "r²SCAN+rVV10", "program": "dft", "energy_above_hull_meV_per_atom": 64, "band_gap_eV": 0.96, "magnetic_order": "none"}, "notes_on_the_results": {"notes": ["Spin–orbit coupling doesn't change the gap in r²SCAN on this structure, and so is taken not to change HSE06's.", "The remaining notes are on the crystal's structure and ground state.", "The crystal lies 64 meV per atom above another structure of this formula, one from the Materials Project in space group F-43m."]}, "run_times": {"this_property": ["HSE06 single point with band energies (14 atoms, 48 k-points, bands at 4 k-points): 43 s on 16 vCPUs (AMD EPYC).", "r²SCAN single point (14 atoms, 30 k-points): 13 s on 4 vCPUs (AMD EPYC).", "r²SCAN single point (14 atoms, 128 k-points): 12 s on 16 vCPUs (AMD EPYC).", "r²SCAN single point with band energies (14 atoms, 60 k-points, bands at 118 k-points): 22 s on 16 vCPUs (AMD EPYC).", "r²SCAN single point with band energies (14 atoms, 60 k-points, bands at 15 k-points): 29 s on 4 vCPUs (AMD EPYC).", "r²SCAN+SOC single point with band energies (14 atoms, 48 k-points, with a search for the band edges over many further k-points): 49 s on 16 vCPUs (AMD EPYC).", "Together these used 36 vCPU-minutes.", "Of these, the runs added for a study of the band edges with spin–orbit coupling (methods run: r²SCAN, r²SCAN+SOC) used 25 vCPU-minutes.", "A calculation may also rest on runs that weren't added for it."]}}